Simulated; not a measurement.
{"formula": "Cs2Y2NpS6", "space_group": "C2/m", "property": "effective masses", "method": {"name": "r²SCAN+rVV10 without spin–orbit coupling or phonons, as the bare bands' conductivity masses, averaged over each edge's carriers at 300 K", "program": "The DFT code and BoltzTraP2 26.3.1"}, "notes": ["A carrier's mass is the harmonic mean over directions.", "The distance to the next band is the least at one k-point, among the states within 0.1 eV of the edge.", "The masses are averaged over magnetic domains.", "The moments are held in their order, which a real crystal may have lost at 300 K. Another order, even of nearly the same energy, can halve or double a heavy mass.", "Values are capped at 50 mₑ. A heavier mass is only rough, and the interpolation's noise can make it far too light.", "In reality an actinide's 5f bands are much changed by spin–orbit coupling and by correlation, which are left out, so the figures for any edge that is made of them are only a rough guide.", "The remaining notes are on the crystal's structure and ground state.", "A partly filled 5f shell has several states in r²SCAN, and a calculation can end in one that is up to 0.1 eV per atom above the lowest, with another gap and another ranking of the magnetic orders.", "The ground state's moments on neptunium are the spins alone, without the orbital moments that spin–orbit coupling brings. The real moments on neptunium, and their order, may be quite different, or they may vanish.", "r²SCAN puts the filled 5f levels of neptunium too high and the empty ones too low, so the real gap may be much wider than r²SCAN's.", "With spin–orbit coupling a gap in r²SCAN+rVV10 is usually too narrow, so it needn't be nearer the real one than the gap without.", "r²SCAN+rVV10 can choose the wrong magnetic order, or give one to a crystal that really has none."], "caution": "Some of these results are doubtful; see the notes after them.", "structure": {"cell": {"a": 6.95, "b": 12.032, "c": 8.5, "beta": 106.15}, "sites": [["Cs", "4g", 0, 0.1685, 0], ["Y", "4h", 0, 0.3336, 0.5], ["Np", "2c", 0, 0, 0.5], ["S", "4i", 0.2671, 0, 0.3215], ["S", "8j", 0.2246, 0.1645, 0.6787]], "relaxed_in": "r²SCAN+rVV10", "starting_structure": "a calculated one from the Alexandria database"}, "values": {"electron_mass_mₑ": 6.2, "electron_masses_by_direction_mₑ": {"along a": 3.5, "along b": 5.0, "normal to the ab plane": "over 50"}, "electron_density_of_states_mass_mₑ": 7.4, "effective_density_of_conduction_states_at_300_K_per_cm3": 5e+20, "distance_to_the_next_conduction_band_of_its_spin_eV": 0.0, "hole_mass_mₑ": 7.6, "hole_masses_by_direction_mₑ": {"along b": 3.5, "along a": 9.5, "normal to the ab plane": "over 50"}, "hole_density_of_states_mass_mₑ": 8.6, "effective_density_of_valence_states_at_300_K_per_cm3": 6.3e+20, "distance_to_the_next_valence_band_of_its_spin_eV": 0.0}, "ground_state": {"method": "r²SCAN+rVV10", "program": "dft", "energy_above_hull_meV_per_atom": 0, "magnetic_order": "antiferromagnetic", "kind_of_order_is_decided_in_this_method": false}, "notes_on_the_results": {"notes": ["Electrons: 3.53 mₑ along a, 5.02 along b and 410 normal to the ab plane, with a harmonic mean of 6.19. Their density-of-states mass, with all bands and valleys, is 7.36 mₑ. At the edge's own wavevector, the next band of its spin lies 0.06 eV higher. Among the states within 0.1 eV of the edge, that vertical distance falls to zero.", "Holes: 3.51 mₑ along b, 9.54 along a and 190 normal to the ab plane, with a harmonic mean of 7.59. Their density-of-states mass, with all bands and valleys, is 8.60 mₑ. At the edge's own wavevector, the next band of its spin lies 0.07 eV lower. Among the states within 0.1 eV of the edge, that vertical distance falls to zero.", "The gap of these bands, 1.52 eV, is well under HSE06's, 3.04, so their edges may be other states than the real ones, or have other shapes.", "The magnetic cell is twice as large as the crystal's primitive cell. That folds the bands, so the next band can be the same one, brought from another wavevector.", "The remaining notes are on the crystal's structure and ground state.", "The magnetic order is undecided, since the orders that were compared may have ended in different structures or states."], "on_the_method": {"known_error": "We have no test on magnets or on bands as narrow as its electrons' and holes', whose masses depend strongly on the functional, and whose real carriers often hop as small polarons."}}, "run_times": {"this_property": ["r²SCAN+rVV10 single point with band energies, 4 runs (22 atoms, 72 k-points, spin-polarised): from 95 s (bands at 46 k-points) to 14 min (bands at 299 k-points) on 16 vCPUs, summing to 32 min.", "BoltzTraP2, band interpolation and Boltzmann transport (22 atoms, 14 bands, 309 irreducible k-points): 7 s on 4 vCPUs (AMD EPYC).", "Together these used 8.7 vCPU-hours."]}}